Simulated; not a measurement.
{"formula": "RbNaMgO2", "space_group": "C2/c", "property": "effective masses", "method": {"name": "r²SCAN without spin–orbit coupling or phonons, as the bare bands' conductivity masses, averaged over each edge's carriers at 300 K", "program": "The DFT code and BoltzTraP2 26.3.1", "known_error": "We have no test on bands as narrow as its holes', whose masses depend strongly on the functional, and whose real carriers often hop as small polarons, while in our tests the electrons' masses of 12 semiconductors were 8% off HSE06's."}, "notes": ["A carrier's mass is the harmonic mean over directions.", "The distance to the next band is the least at one k-point, among the states within 0.1 eV of the edge.", "The remaining notes are on the crystal's structure and ground state.", "The gap in r²SCAN is typically 20 to 30% too narrow, by our tests."], "values": {"electron_mass_mₑ": 0.38, "electron_masses_by_direction_mₑ": {"at 7° from a": 0.35, "at 7° from the normal to the ab plane": 0.38, "along b": 0.4}, "electron_density_of_states_mass_mₑ": 0.37, "effective_density_of_conduction_states_at_300_K_per_cm3": 5.6e+18, "conduction_bottom_at": "Γ", "distance_to_the_next_conduction_band_eV": 2.14, "hole_mass_mₑ": 6.1, "hole_masses_by_direction_mₑ": {"along b": 4.7, "at 3° from a": 6.2, "at 3° from the normal to the ab plane": 8.7}, "hole_density_of_states_mass_mₑ": 9.7, "effective_density_of_valence_states_at_300_K_per_cm3": 7.6e+20, "valence_top_at": "Γ", "distance_to_the_next_valence_band_eV": 0.0}, "structure": {"cell": {"a": 6.739, "b": 10.09, "c": 5.498, "beta": 122.23}, "sites": [["Rb", "4e", 0, 0.1261, 0.25], ["Na", "4e", 0, 0.7697, 0.25], ["Mg", "4e", 0, 0.4937, 0.25], ["O", "8f", 0.1715, 0.3947, 0.1069]], "relaxed_in": "r²SCAN", "starting_structure": "a calculated one, made by putting other elements into a structure from the Materials Project or the Crystallography Open Database and relaxing it with the learned potential PET-OMat"}, "ground_state": {"method": "r²SCAN", "program": "dft", "energy_above_hull_meV_per_atom": 0, "magnetic_order": "none"}, "run_times": {"this_property": ["r²SCAN single point with band energies, 2 runs (10 atoms, 60 k-points): 6 s (bands at 1 k-point) and 15 s (bands at 107 k-points) on 4 vCPUs.", "r²SCAN single point with band energies, 4 runs (10 atoms, 60 k-points): from 10 s (bands at 320 k-points) to 23 s (bands at 211 k-points) on 16 vCPUs, summing to 58 s.", "BoltzTraP2, band interpolation and Boltzmann transport (10 atoms, 7 bands, 577 irreducible k-points): 13 s on 4 vCPUs (AMD EPYC).", "Together these used 18 vCPU-minutes."]}}